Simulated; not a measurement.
{"title": "On fluorinated wurtzite ZnO(10-10), with 11.9 F per nm², one Zn atom takes 2 PEt₃", "sort": "ligand addition", "process": "A model of a step in thermal atomic layer etching. Materials and reagents are varied systematically, so this pair needn't be a known or workable etch.", "surface": "fluorinated wurtzite ZnO(10-10), with 11.9 F per nm². The reacting atom is one of the top Zn atoms, chosen for its bonds to F. It starts with 4 F and 1 O as neighbours, of which no F is terminal.", "notation": "Each energy is that of its equation's right side less the left, so it's negative where energy is released. What isn't in square brackets is a gas. PEt₃ is triethylphosphine.", "series": [{"series": "On fluorides and fluorinated surfaces, a metal atom takes 2 PEt₃", "what_changes": "the surface", "here": "fluorinated wurtzite ZnO(10-10), with 11.9 F per nm²"}, {"series": "On fluorinated wurtzite ZnO(10-10), with 11.9 F per nm², one Zn atom takes 2 of a neutral base", "what_changes": "the ligand", "here": "PEt₃"}, {"series": "On fluorinated wurtzite ZnO(10-10), with 11.9 F per nm², one Zn atom takes one PEt₃ after another", "what_changes": "their number", "here": 2}], "method": {"slab": "The slab was cut from the bulk crystal, with 4 bilayers, of which the lowest 2 are held. Some of the top layer's O were each exchanged for two F, at places that were sought with the learned potential PET-MAD and ranked in r²SCAN+rVV10. That layer is an oxyfluoride, with about a quarter of the F below the surface. Its back has the same ending, which is held too. For this record DFT relaxed all but the 72 held atoms of the slab's 144 (Zn₆₄O₄₈F₃₂), in a periodic cell of 12.23 by 12.23 Å at 116° (1.34 nm²) that is 32.5 Å high.", "dft": "Plane-wave PAW DFT in our DFT code, with a cutoff of 570 eV (around which the plane waves fade out), the Γ point alone, Gaussian smearing of 0.02 eV and a dipole correction. Each gas is one molecule in a box, at the same cutoff. Structures were converged on r²SCAN+rVV10's own forces, to 0.03 eV/Å unless a doubt says otherwise, by our optimiser, in which a learned potential only chooses the next point. Each energy is then a single point with a search for lower electronic states, magnetic ones included. The values in HSE06-D3(BJ), rev-vdW-DF2, RPBE and ωB97M-V are such single points on r²SCAN+rVV10's structures, and not those methods' own minima or saddles. RPBE has no dispersion term, so can put a state that dispersion binds, as it does a large adsorbed molecule, far too high.", "search": "Each changed surface was searched with the potential PET-MAD-S 1.6, learned from r²SCAN without spin, with D3(BJ) added, in 144 to 624 relaxations from random starts, short hot dynamics, ligands placed anew and hops of anions. Only forms in which every ligand is whole and bonded to the reacting atom, and no other metal atom has moved by over 1.6 Å, were counted. Those counts include a deeper search, from new starts and with more moves of anions, for the surface with 2 PEt₃ on its Zn atom and the surface without its Zn atom and 2 F. The vacancy was also searched without the limit on moves, which gained 0.1 eV at most. More starts were then made from these states' forms and their relatives' (with other ligands, or more or fewer, on this slab or a like one), and most were first relaxed and ranked with a second learned potential. Such a start led DFT to the given form of [the surface with 1 PEt₃ on its Zn atom] and [the surface with 2 PEt₃ on its Zn atom]. This record's counts and times leave out that ranking, and the starts that weren't kept. Molecules' shapes and spins were searched with the learned potential OrbMol-v2. DFT relaxed the lowest one or few of each, and its own lowest is given. A lower form may exist."}, "known_errors": ["This sort of step hasn't been checked against measurements on surfaces.", "A search with twice the effort and another seed led DFT to a form of one of the changed surfaces over 0.1 eV lower in 11 of 46 repeated cases (by up to 1.33 eV). Those repeats were made without any deeper search. On halides, slabs with 1.5 to 2.1 times the atoms changed 12 cases' energies by 0.076 eV on average (2.1% of their mean size), and by at most 0.22. VASP, on the same structures and where it found the same total moments, changed 26 cases' energies by 0.035 eV on average (1.3% of their mean size), and by at most 0.18. A finer k-mesh changed 24 cases' energies by 0.007 eV on average (0.2% of their mean size), and by at most 0.08.", "With two or more ligands on the atom, one search alone can miss a far lower form. ", "Molecules and crystals passed our check of the changes between like cases, against measured or tabulated enthalpies, which include the vibrations that these energies lack. r²SCAN+rVV10's mean errors, with their shares of the enthalpies' mean size, were 0.17 eV (5%) for 19 sublimations of halides, 0.10 eV (9%) for 13 gaseous dimers and adducts, 0.31 eV (33%) for 9 gas reactions that each exchange two to four F for Cl (half of it from InF₃ alone) and 0.33 eV (35%) for 4 reactions that form gaseous acetylacetonates. In the first two groups its values mostly lie above the enthalpies. On r²SCAN+rVV10's structures the four shares were 4, 8, 50 and 52% in HSE06-D3(BJ); 11, 10, 39 and 46% in rev-vdW-DF2; 43, 42, 41 and 53% in RPBE; 4, 5, 35 and 24% in ωB97M-V.", "Energies are electronic ones, extrapolated to no smearing, with no zero-point, thermal or entropy terms and no spin–orbit coupling. They hold for this slab and coverage, and the slab's size wasn't varied for this case.", "These are differences between minima. No barrier was calculated, nor any decomposition of the ligands, and each gas is the one written molecule, though some would condense or form larger ones."], "doubts": ["Some of these results are doubtful; see the notes after them."], "values": [{"quantity": "energy to take up the last ligand", "definition": "[the surface with 1 PEt₃ on its Zn atom] + PEt₃ → [the surface with 2 PEt₃ on its Zn atom]", "eV": {"r²SCAN+rVV10": -1.36, "HSE06-D3(BJ)": -1.38, "rev-vdW-DF2": -1.19, "RPBE": 0.22, "ωB97M-V": -1.29}, "agreement": "The 4 methods with dispersion agree on the sign, and span 0.19 eV, or 14% of r²SCAN+rVV10's value. RPBE, without dispersion, has the opposite sign to r²SCAN+rVV10."}, {"quantity": "energy for the atom to leave with its ligands", "definition": "[the surface with 2 PEt₃ on its Zn atom] → [the surface without its Zn atom and 2 F] + ZnF₂(PEt₃)₂", "eV": {"r²SCAN+rVV10": 4.05, "HSE06-D3(BJ)": 3.75, "rev-vdW-DF2": 3.23, "RPBE": 0.52, "ωB97M-V": 4.01}, "agreement": "The 4 methods with dispersion agree on the sign, and span 0.82 eV, or 20% of r²SCAN+rVV10's value. RPBE, without dispersion, has the same sign as r²SCAN+rVV10."}, {"quantity": "energy for the atom to leave as its plain halide", "definition": "[the starting surface] → [the surface without its Zn atom and 2 F] + ZnF₂", "eV": {"r²SCAN+rVV10": 2.76, "HSE06-D3(BJ)": 2.6, "rev-vdW-DF2": 2.21, "RPBE": 1.41, "ωB97M-V": 2.68}, "agreement": "The 4 methods with dispersion agree on the sign, and span 0.55 eV, or 20% of r²SCAN+rVV10's value. RPBE, without dispersion, has the same sign as r²SCAN+rVV10."}, {"quantity": "energy of the whole removal from this site", "definition": "[the starting surface] + 2 PEt₃ → [the surface without its Zn atom and 2 F] + ZnF₂(PEt₃)₂", "eV": {"r²SCAN+rVV10": 0.36, "HSE06-D3(BJ)": 0.32, "rev-vdW-DF2": 0.2, "RPBE": 0.21, "ωB97M-V": 0.53}, "agreement": "The 4 methods with dispersion agree on the sign, and span 0.33 eV, or 92% of r²SCAN+rVV10's value. RPBE, without dispersion, has the same sign as r²SCAN+rVV10."}], "notes": ["With 1 PEt₃, 1 of the surface's own O has changed site. That state's energy includes this, on which the methods can differ much.", "With 1 PEt₃, the Zn atom has moved 4.7 Å from its site, and is already partly removed.", "In the search for the surface with 2 PEt₃ on its Zn atom, the learned potential met a form 0.36 eV below the given one, in which a ligand broke up or bonded to another atom than a metal's, and which DFT didn't calculate. That form was passed over, so the state may be metastable.", "With 2 PEt₃, 1 of the surface's own O has changed site. That state's energy includes this, on which the methods can differ much.", "With 2 PEt₃, the Zn atom has moved 4.2 Å from its site, and is already partly removed.", "Around the vacancy, 1 of the surface's own O has changed site. That state's energy includes this, on which the methods can differ much."], "states": {"about": "All of these are r²SCAN+rVV10's, unless a key names another method. An atom's number is its place in the cell, and a bonded neighbour is any atom within about 1.3 times the sum of the covalent radii. A slab's gap and edges are those of the whole thin slab at its k-points, surface states and underside included, so they aren't the material's own. Where a molecule has no bound empty level, its LUMO is a state of its box. The dipole is the whole cell's, and is positive where its positive end is on top. Numbers differ from state to state. Positions are those of the reacting atom, its ligands and their bonded neighbours, or of the atoms around a vacancy, with the vacuum along +z.", "each": [{"state": "the starting surface", "formula": "Zn₆₄O₄₈F₃₂", "bonded_neighbours_Å": {"Zn131": "F139 1.92, F144 1.94, F122 2.08, F107 2.23, O117 2.01"}, "bonds_that_tie_it_to_the_surface_Å": {"Zn131": [1.92, 1.94, 2.01, 2.08, 2.23]}, "bader_charges_e": {"Zn131": 1.46}, "gap_eV": {"r²SCAN+rVV10": 1.79, "HSE06-D3(BJ)": 3.08}, "band_edges_from_the_vacuum_eV": {"r²SCAN+rVV10": {"highest_filled": -7.93, "lowest_empty": -6.14}, "HSE06-D3(BJ)": {"highest_filled": -8.88, "lowest_empty": -5.8}}, "dipole_e_Å": -0.04, "positions_Å": "F107 -1.09 4.79 15.83; O117 0.61 7.13 16.27; F122 1.87 4.48 16.88; Zn131 0.19 5.58 17.47; F139 -0.90 4.21 18.26; F144 0.99 6.71 18.82"}, {"state": "the surface with 1 PEt₃ on its Zn atom", "formula": "Zn₆₄PC₆H₁₅O₄₈F₃₂", "other_starts_relaxed_by_dft_lie_higher_by_eV": [0.52, 0.64, 0.7, 0.82], "bonded_neighbours_Å": {"Zn131": "O126 1.94, F144 1.98, F138 2.05, P145 2.27"}, "bonds_that_tie_it_to_the_surface_Å": {"Zn131": [1.94, 1.98, 2.05]}, "ligands'_bonds_to_metal_atoms_Å": ["PEt₃: P145–Zn131 2.27"], "rise_from_its_starting_place_Å": 1.34, "bader_charges_e": {"Zn131": 1.16, "P145": 1.73, "sum over the ligands": 0.44}, "gap_eV": {"r²SCAN+rVV10": 1.83, "HSE06-D3(BJ)": 3.13}, "dipole_e_Å": 1.63}, {"state": "the surface with 2 PEt₃ on its Zn atom", "formula": "Zn₆₄P₂C₁₂H₃₀O₄₈F₃₂", "other_starts_relaxed_by_dft_lie_higher_by_eV": [0.17, 0.23, 0.28, 0.38, 0.5, 0.56], "bonded_neighbours_Å": {"Zn131": "F139 1.96, O127 1.99, P167 2.38, P145 2.40"}, "bonds_that_tie_it_to_the_surface_Å": {"Zn131": [1.96, 1.99]}, "ligands'_bonds_to_metal_atoms_Å": ["PEt₃: P145–Zn131 2.40", "PEt₃: P167–Zn131 2.38"], "rise_from_its_starting_place_Å": 1.64, "bader_charges_e": {"Zn131": 1.02, "P145": 1.62, "P167": 1.62, "sum over the ligands": 0.64}, "gap_eV": {"r²SCAN+rVV10": 1.84, "HSE06-D3(BJ)": 3.13}, "band_edges_from_the_vacuum_eV": {"r²SCAN+rVV10": {"highest_filled": -5.31, "lowest_empty": -3.48}, "HSE06-D3(BJ)": {"highest_filled": -6.23, "lowest_empty": -3.11}}, "dipole_e_Å": 1.94, "positions_Å": "O127 -4.11 4.53 17.24; Zn131 -3.47 4.41 19.11; F139 -1.65 3.83 18.69; P145 -2.62 6.22 20.43; C146 -1.38 7.41 19.80; C147 -0.18 6.77 19.11; C148 -1.69 5.29 21.72; C149 -0.97 6.09 22.80; C150 -3.88 7.25 21.30; C151 -3.42 8.58 21.89; H152 -1.90 8.09 19.13; H153 -1.06 8.01 20.65; H154 -0.46 6.19 18.23; H155 0.38 6.10 19.77; H156 0.51 7.57 18.81; H157 -0.99 4.67 21.15; H158 -2.40 4.59 22.17; H159 -0.26 6.81 22.37; H160 -1.67 6.63 23.43; H161 -0.40 5.41 23.44; H162 -4.31 6.60 22.07; H163 -4.67 7.42 20.56; H164 -4.25 9.05 22.41; H165 -3.11 9.26 21.10; H166 -2.60 8.47 22.60; P167 -4.38 2.80 20.61; C168 -3.01 1.87 21.42; C169 -3.14 1.59 22.91; C170 -5.54 1.54 19.98; C171 -5.89 0.39 20.92; C172 -5.27 3.62 22.00; C173 -6.45 4.49 21.59; H174 -2.93 0.95 20.84; H175 -2.08 2.41 21.20; H176 -2.28 1.00 23.24; H177 -4.04 1.02 23.14; H178 -3.15 2.50 23.51; H179 -5.08 1.13 19.07; H180 -6.43 2.07 19.66; H181 -5.01 -0.20 21.18; H182 -6.59 -0.27 20.42; H183 -6.36 0.75 21.84; H184 -5.59 2.84 22.70; H185 -4.52 4.22 22.53; H186 -7.23 3.90 21.11; H187 -6.87 4.98 22.46; H188 -6.16 5.26 20.87"}, {"state": "PEt₃", "formula": "PC₆H₁₅", "other_starts_relaxed_by_dft_lie_higher_by_eV": [0.1], "bader_charges_e": {"P1": 1.51}}, {"state": "the surface without its Zn atom and 2 F", "formula": "Zn₆₃O₄₈F₃₀", "other_starts_relaxed_by_dft_lie_higher_by_eV": [0.12, 0.54, 0.57], "bonded_neighbours_Å": {"F141": "Zn113 2.04, Zn101 2.05, Zn132 2.16", "F122": "Zn110 1.92, Zn115 1.98", "Zn113": "O126 1.84, O97 1.94, F124 1.99, F141 2.04", "Zn112": "O127 1.84, O95 1.94, F124 1.99, F106 2.04", "Zn101": "O99 1.93, O79 1.94, O76 1.96, F141 2.05", "Zn135": "O128 1.86, O120 1.96, F139 1.93, F106 2.23", "Zn91": "O78 1.94, O96 1.94, O76 1.95, F106 2.04", "O117": "Zn90 1.93, Zn109 1.94, Zn132 1.97, Zn130 2.05"}, "gap_eV": {"r²SCAN+rVV10": 1.8, "HSE06-D3(BJ)": 3.09}, "dipole_e_Å": 0.03, "positions_Å": "Zn91 -0.54 4.08 14.19; Zn101 1.22 6.85 14.25; Zn112 -2.98 5.39 16.13; Zn113 -1.09 8.41 16.19; O117 2.30 10.07 16.04; F122 2.46 4.15 17.10; Zn135 -1.55 2.36 17.23; F141 0.70 7.43 16.14"}, {"state": "ZnF₂(PEt₃)₂", "formula": "ZnP₂C₁₂H₃₀F₂", "other_starts_relaxed_by_dft_lie_higher_by_eV": [0.03], "bonded_neighbours_Å": {"Zn1": "F3 1.86, F2 1.86, P26 2.35, P4 2.35"}, "bader_charges_e": {"Zn1": 1.1, "F2": -0.79, "F3": -0.79, "P4": 1.66, "P26": 1.66}, "homo_lumo_gap_eV": {"r²SCAN+rVV10": 5.23, "HSE06-D3(BJ)": 5.71}, "positions_Å": "Zn1 8.69 10.71 10.65; F2 7.44 9.84 9.58; F3 8.48 12.51 11.09; P4 8.33 9.55 12.67; C5 9.72 9.00 13.75; C6 10.94 9.91 13.66; C7 7.35 8.03 12.37; C8 8.00 7.11 11.34; C9 7.24 10.55 13.74; C10 7.90 11.84 14.23; H11 9.35 8.93 14.77; H12 9.98 7.99 13.43; H13 10.70 10.94 13.95; H14 11.33 9.94 12.64; H15 11.74 9.55 14.32; H16 7.17 7.53 13.32; H17 6.39 8.38 11.99; H18 7.39 6.22 11.19; H19 8.99 6.77 11.66; H20 8.09 7.63 10.39; H21 6.90 9.93 14.57; H22 6.37 10.79 13.12; H23 7.17 12.45 14.78; H24 8.26 12.42 13.38; H25 8.73 11.63 14.91; P26 10.64 10.85 9.35; C27 12.01 9.63 9.51; C28 11.55 8.24 9.94; C29 10.17 10.82 7.58; C30 9.58 9.49 7.14; C31 11.44 12.48 9.56; C32 11.76 12.79 11.02; H33 12.55 9.59 8.56; H34 12.71 10.04 10.25; H35 10.83 7.82 9.24; H36 12.39 7.56 10.02; H37 11.05 8.29 10.91; H38 9.43 11.62 7.47; H39 11.04 11.10 6.98; H40 10.32 8.69 7.17; H41 8.73 9.22 7.77; H42 9.23 9.57 6.11; H43 12.33 12.53 8.92; H44 10.72 13.21 9.18; H45 12.44 12.06 11.45; H46 10.83 12.81 11.60; H47 12.23 13.77 11.10"}, {"state": "ZnF₂", "formula": "ZnF₂", "bonded_neighbours_Å": {"Zn1": "F3 1.71, F2 1.71"}, "bader_charges_e": {"Zn1": 1.36, "F3": -0.68}}]}, "notes_on_the_results": {"doubts": ["In the surface with 2 PEt₃ on its Zn atom the ligands come within 3.0 Å of their periodic images, so its energy is that of a crowded layer."]}, "run_times": ["r²SCAN+rVV10 relaxation in our DFT code, with the learned potential PET-MAD choosing the steps, 20 runs (141 to 188 atoms): 41 to 233 s each on 16 vCPUs (AMD EPYC, AMD EPYC 9755, Intel Xeon, Intel Xeon 6975P-C).", "r²SCAN+rVV10 single point in our DFT code, with a search for lower electronic states, 20 runs (141 to 188 atoms): 67 to 236 s each on 16 vCPUs (AMD EPYC, AMD EPYC 9755, Intel Xeon, Intel Xeon 6975P-C).", "search for low forms with the learned potential PET-MAD and D3(BJ), 8 runs (141 to 188 atoms): 1,635 to 5,993 s each on 16 vCPUs (AMD EPYC).", "search for low forms with the learned potential PET-MAD and D3(BJ) (144 atoms): 1,918 s on 32 vCPUs (AMD EPYC).", "rev-vdW-DF2 single point in our DFT code, with a search for lower electronic states, 5 runs (141 to 188 atoms): 48 to 215 s each on 16 vCPUs (AMD EPYC, AMD EPYC 9755, Intel Xeon 6975P-C).", "RPBE single point in our DFT code, with a search for lower electronic states, 5 runs (141 to 188 atoms): 33 to 140 s each on 16 vCPUs (AMD EPYC, AMD EPYC 9755, AMD EPYC 9R45).", "HSE06-D3(BJ) single point in our DFT code, with a search for lower electronic states (144 atoms): 15 s on one H200.", "ωB97M-V single point in our DFT code, with a search for lower electronic states (144 atoms): 29 s on one H200.", "HSE06-D3(BJ) single point in our DFT code, with a search for lower electronic states, 2 runs (166 to 188 atoms): 20 to 21 s each on one H100.", "ωB97M-V single point in our DFT code, with a search for lower electronic states, 2 runs (166 to 188 atoms): 39 to 41 s each on one H100.", "search for a molecule's low forms with the learned potential OrbMol-v2, 3 runs (3 to 47 atoms): 10 to 295 s each on 8 vCPUs (AMD EPYC, Intel Xeon).", "r²SCAN+rVV10 relaxation of a molecule in our DFT code, with the learned potential OrbMol-v2 choosing the steps, 5 runs (3 to 47 atoms): 16 to 190 s each on 16 vCPUs (AMD EPYC, Intel Xeon).", "r²SCAN+rVV10 single point of a molecule in our DFT code, with a search for lower electronic states, 3 runs (3 to 22 atoms): 30 to 63 s each on 8 vCPUs (AMD EPYC).", "rev-vdW-DF2 single point of a molecule in our DFT code, with a search for lower electronic states, 2 runs (3 to 22 atoms): 16 to 40 s each on 8 vCPUs (AMD EPYC).", "RPBE single point of a molecule in our DFT code, with a search for lower electronic states, 2 runs (3 to 22 atoms): 10 to 18 s each on 8 vCPUs (AMD EPYC).", "HSE06-D3(BJ) single point of a molecule in our DFT code, with a search for lower electronic states (22 atoms): 15 s on one H200.", "ωB97M-V single point of a molecule in our DFT code, with a search for lower electronic states (22 atoms): 21 s on one H200.", "HSE06-D3(BJ) single point in our DFT code, with a search for lower electronic states, 2 runs (141 atoms): 345 to 509 s each on 16 vCPUs (AMD EPYC, Intel Xeon).", "ωB97M-V single point in our DFT code, with a search for lower electronic states, 2 runs (141 atoms): 937 to 1,202 s each on 16 vCPUs (AMD EPYC).", "r²SCAN+rVV10 single point of a molecule in our DFT code, with a search for lower electronic states, 2 runs (47 atoms): 73 s each on 16 vCPUs (AMD EPYC).", "rev-vdW-DF2 single point of a molecule in our DFT code, with a search for lower electronic states (47 atoms): 61 s on 16 vCPUs (AMD EPYC).", "RPBE single point of a molecule in our DFT code, with a search for lower electronic states (47 atoms): 44 s on 16 vCPUs (Intel Xeon 6975P-C).", "HSE06-D3(BJ) single point of a molecule in our DFT code, with a search for lower electronic states (47 atoms): 243 s on 16 vCPUs (Intel Xeon).", "a run of our DFT code that needed more memory (47 atoms): 216 s on 16 vCPUs (Intel Xeon).", "ωB97M-V single point of a molecule in our DFT code, with a search for lower electronic states (47 atoms): 35 s on one H100.", "HSE06-D3(BJ) single point of a molecule in our DFT code, with a search for lower electronic states (3 atoms): 22 s on 8 vCPUs (AMD EPYC).", "ωB97M-V single point of a molecule in our DFT code, with a search for lower electronic states (3 atoms): 60 s on 8 vCPUs (AMD EPYC)."]}